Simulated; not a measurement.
{"formula": "Ba4Sr8Ca", "space_group": "R-3m", "property": "surface energy and work function", "of": {"face": "(0 0 0 1)", "termination": "Ba, with Sr at 1.38 Å, Sr at 2.80 Å, Sr at 4.26 Å, Ba at 5.61 Å and Sr at 7.01 Å beneath it as cut"}, "method": {"name": "r²SCAN on a slab", "program": "dft", "known_error": "In our r²SCAN tests, work functions were 0.2 eV too low on average and up to 0.7 (37 faces of 16 crystals), and five elements' mean surface energies within 21% of measurement; compounds' are untested."}, "notes": ["The surface stress is rough: in our test on one face of a metal, it went from 0.8 to 1.9 N/m with the mesh and the thickness.", "The cut breaks 19.6 Ba–Sr (4.31 to 4.90 Å), 7.4 Ba–Ba (4.24 Å) and 2.5 Sr–Sr (4.27 Å) bonds per nm², for the two new faces together.", "The slab is bare and stoichiometric. A learned potential (PET-OMat) chose its cut and starting positions, from which r²SCAN relaxed it. A reconstruction may have been missed, and no other thickness was tried."], "values": {"surface_energy_J_per_m2": 0.43, "work_function_eV": 2.22, "tensile_surface_stress_averaged_over_directions_N_per_m": 0.3, "outer_atoms_move_out_from_slab_middle_A": {"Ba": 0.13}}, "structure": {"cell": {"a": 6.863, "c": 54.643}, "sites": [["Ba", "6c", 0, 0, 0.1529], ["Ba", "6c", 0, 0, 0.3835], ["Sr", "6c", 0, 0, 0.0749], ["Sr", "6c", 0, 0, 0.2318], ["Sr", "6c", 0, 0, 0.3087], ["Sr", "6c", 0, 0, 0.4609], ["Ca", "3a", 0, 0, 0]], "relaxed_in": "r²SCAN", "starting_structure": "a calculated one from the Alexandria database", "slab": {"atoms": 13, "thickness_A": 18.2, "surface_cell": {"a": 6.86, "b": 6.86, "gamma": 120.0}}}, "ground_state": {"method": "r²SCAN", "program": "dft", "energy_above_hull_meV_per_atom": 27, "magnetic_order": "none"}, "notes_on_the_results": {"notes": ["Another cut of this face gives 0.46 J/m²."]}, "run_times": {"this_property": ["The learned potential PET-OMat, first guess at the structure, which DFT may not use (13 atoms): 8 s on 4 vCPUs (AMD EPYC).", "The learned potential PET-OMat, screening and relaxations of candidate slabs, 3 runs (at most 112 atoms): from 22 s (1 face) to 3.5 min (17 faces) on 16 vCPUs, summing to 4.7 min.", "r²SCAN relaxation in a fixed cell, 4 runs (cell with vacuum, 5 steps): from 11 s (13 atoms, 36 k-points) to 3.0 min (39 atoms, 12 k-points) on 16 vCPUs, summing to 6.8 min.", "r²SCAN single point, 7 runs: from 37 s (26 atoms, 24 k-points, cell with vacuum) to 3.8 min (26 atoms, 160 k-points) on 16 vCPUs, summing to 13 min.", "r²SCAN single point (13 atoms, 64 k-points, cell with vacuum): 66 s on 4 vCPUs (Intel Xeon).", "Together these used 6.6 vCPU-hours.", "These runs were for 4 cuts of its faces together."]}}